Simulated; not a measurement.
{"formula": "La6Ru2Pd", "space_group": "C2/m", "property": "electric field gradients and quadrupole couplings", "method": {"name": "r²SCAN", "program": "our DFT code", "known_error": "In our tests on 74 crystals, 83 quadrupole couplings of various elements lay typically 10% from the measured ones, and within 25% four times in five, though small ones can be far off."}, "notes": ["The gradients are for atoms at rest. Vzz is the tensor's principal value of largest size. A coupling is the size of eQVzz/h, for the isotope's tabulated quadrupole moment Q (Stone, IAEA, INDC(NDS)-0833, 2021). A site's number counts its element's sites in the structure's order.", "The gradient at Pd is what is left of large parts that cancel. In our repeats of gradients over 0.3 × 10²¹ V/m² that passed our other checks, our DFT code's and VASP's sizes differed by over a quarter at 3 of 36 sites of Pd and 12 of 55 of Pt."], "caution": "Some of these results are doubtful; see the notes after them.", "structure": {"cell": {"a": 12.039, "b": 4.336, "c": 11.413, "beta": 107.8}, "sites": [["La", "4i", 0.0082, 0, 0.2603], ["La", "4i", 0.325, 0, 0.9033], ["La", "4i", 0.3324, 0, 0.4166], ["Ru", "4i", 0.3281, 0, 0.6757], ["Pd", "2a", 0, 0, 0]], "relaxed_in": "r²SCAN", "starting_structure": "a calculated one from the Alexandria database"}, "values": {"sites": {"La1": {"Vzz_1e21_V_per_m2": 7.02, "asymmetry": 0.15, "Vzz_axis": "at 54° to its shortest bond (to Ru)", "isotope": "139La", "quadrupole_coupling_size_MHz": 35.0, "highest_NQR_line_MHz": 7.48}, "La2": {"Vzz_1e21_V_per_m2": 11.3, "asymmetry": 0.24, "Vzz_axis": "at 22° to its shortest bond (to Ru)", "isotope": "139La", "quadrupole_coupling_size_MHz": 56.5, "highest_NQR_line_MHz": 12.0}, "La3": {"Vzz_1e21_V_per_m2": 8.58, "asymmetry": 0.2, "Vzz_axis": "at 60° to its shortest bond (to Ru)", "isotope": "139La", "quadrupole_coupling_size_MHz": 42.7, "highest_NQR_line_MHz": 9.12}, "Ru": {"Vzz_1e21_V_per_m2": -6.05, "asymmetry": 0.7, "isotope": "101Ru", "quadrupole_coupling_size_MHz": 67.3, "highest_NQR_line_MHz": 18.7}, "Pd": {"Vzz_1e21_V_per_m2": -7.41, "asymmetry": 0.46, "isotope": "105Pd", "quadrupole_coupling_size_MHz": 118, "highest_NQR_line_MHz": 34.2}}}, "ground_state": {"method": "r²SCAN", "program": "our DFT code", "energy_above_hull_meV_per_atom": 47, "magnetic_order": "none", "kind_of_order_is_decided_in_this_method": false}, "notes_on_the_results": {"notes": ["At Ru and Pd, a coarser mesh of k-points may change the gradient by up to a quarter, or by 0.04 × 10²¹ V/m² where it is small."]}, "run_times": {"this_property": ["Our DFT code, r²SCAN single point with electric field gradients, 2 runs (9 atoms): 23 s (675 k-points) and 36 s (1,440 k-points) on 16 vCPUs (AMD EPYC)."]}}